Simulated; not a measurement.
{"formula": "Nb6Mo5Cu", "space_group": "Immm", "property": "orbital make-up of the electronic states", "method": {"name": "r²SCAN, with Löwdin's projections of the states", "program": "our DFT code", "known_error": "In our tests on 61 crystals, our DFT code and VASP agreed within 0.05 eV on a centre and 1 point on a share nine times in ten, but another choice of orbitals often changes a share by 10 to 60% of itself, and typically moves a centre by 0.1 eV, or by 0.3 for an early metal's d and 0.7 for a metal's p."}, "notes": ["Our DFT code projects the states on free atoms' orbitals, made orthogonal by Löwdin's method, and our own script averages over energy, so counts and shares are approximate.", "A shell's centre is the mean energy of the middle 80% of its filled states, over all its element's atoms, and its marks are the means around their 10% and 90% points. Its count includes its share of the bonds, so a formally empty shell has one too.", "Energies are from the Fermi level, and states are counted down to −12 eV, or −17 for Nb 4d and Mo 4d. A shell may have gaps between its marks, so its centre is a mean and needn't be a level. Weight in a distant band can pull a mark far out, and the centre too.", "Densities of states are of both spins, and are converged to about 5%, except beside narrow peaks and in dips. Those at the Fermi level are averaged over about 0.1 eV, so beside a steep edge they take in its tail.", "The rest of the states lies in shells that aren't named, such as most elements' outer s, or in no orbital, as between the atoms. Most metals' empty p shells aren't projected on, so their neighbours' counts and shares take in part of that weight."], "structure": {"cell": {"a": 4.515, "b": 6.426, "c": 13.613}, "sites": [["Nb", "4g", 0, 0.2449, 0], ["Nb", "8l", 0, 0.2512, 0.3328], ["Mo", "2b", 0, 0.5, 0.5], ["Mo", "4i", 0, 0, 0.1671], ["Mo", "4j", 0.5, 0, 0.338], ["Cu", "2c", 0.5, 0.5, 0]], "relaxed_in": "r²SCAN", "starting_structure": "a calculated one from the Alexandria database"}, "values": {"filled_shells": {"Nb 4d": {"electrons_per_atom": 4.2, "centre_eV": -2.23, "lower_mark_eV": -4.0, "upper_mark_eV": -0.6}, "Mo 4d": {"electrons_per_atom": 5.3, "centre_eV": -2.1, "lower_mark_eV": -3.9, "upper_mark_eV": -0.6}, "Cu 3d": {"electrons_per_atom": 9.6, "centre_eV": -3.34, "lower_mark_eV": -4.0, "upper_mark_eV": -2.0}}, "states_at_the_fermi_level_per_eV_per_atom": 0.68, "mean_states_per_eV_per_atom_in_ranges_from_the_fermi_level": {"−1.5 to 0 eV": 1.11, "−0.3 to 0 eV": 0.72, "0 to 0.3 eV": 0.62, "0 to 1.5 eV": 0.57}, "shares_at_the_fermi_level_percent": {"Nb 4d": 46, "Mo 4d": 35, "Cu 3d": 4, "the rest": 16}, "states_at_the_fermi_level_per_eV_per_atom_of_its_element": {"Nb 4d": 0.62, "Mo 4d": 0.56, "Cu 3d": 0.3}}, "ground_state": {"method": "r²SCAN", "program": "our DFT code", "energy_above_hull_meV_per_atom": 53, "magnetic_order": "none"}, "notes_on_the_results": {"notes": ["Within 1.5 eV of the Fermi level the density of states, per eV and atom and averaged over about 0.1 eV, is highest (1.39) at −0.90 eV. Within 1.5 eV of the Fermi level it is lowest (0.45) at +0.65 eV."]}, "run_times": {"this_property": ["Our DFT code, r²SCAN single point with density of states (12 atoms, 8×8×8 k-mesh, 15×15×15 k-mesh for the density of states): 55 s on 16 vCPUs (AMD EPYC)."]}}